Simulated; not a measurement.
{"formula": "BiRhO3", "space_group": "Cmcm", "property": "band gap", "method": {"name": "HSE06, without phonons or spin–orbit coupling, but for the values that name the coupling", "program": "dft", "known_error": "In our tests on 13 compounds of Ru, Rh or Os without moments, to which it gave under 2.3 eV, HSE06's gap was always wider than the measured one, by 0.35 eV on average."}, "notes": ["HSE06's band edges were sought on its k-mesh, at points where the ground state's bands lie at or near their edges, and where its own levels pointed to a narrower gap. So a place that symmetry doesn't fix is usually taken from those bands, and is only rough.", "The change that spin–orbit coupling makes to the gap is from HSE06 made self-consistent with it.", "Coordinates of k are in the reciprocal axes of the conventional cell."], "structure": {"cell": {"a": 3.274, "b": 9.931, "c": 7.494}, "sites": [["Bi", "4c", 0, 0.2615, 0.25], ["Rh", "4a", 0, 0, 0], ["O", "4c", 0, 0.9196, 0.25], ["O", "8f", 0, 0.3715, 0.5292]], "relaxed_in": "r²SCAN", "starting_structure": "a guess, made by putting other elements into another crystal's structure, and relaxing or resizing it with learned potentials"}, "values": {"band_gap_eV": 1.98, "gap_type": "indirect", "valence_top_at": "zone-boundary point k = (0, 1, 0)", "conduction_bottom_at": "near k = (0.35, 1, 0.23)", "least_direct_gap_eV": 2.32, "least_direct_gap_at": "zone-boundary point k = (0.5, 0.5, 0)", "band_gap_with_spin_orbit_eV": 1.9, "least_direct_gap_with_spin_orbit_eV": 2.28}, "measured": ["Measured on BiRhO3 (Pnma): band gap 1.3 eV (powder, diffuse reflectance)."], "ground_state": {"method": "r²SCAN", "program": "dft", "energy_above_hull_meV_per_atom": 1, "band_gap_eV": 0.78, "band_gap_with_spin_orbit_eV": 0.78, "magnetic_order": "none"}, "run_times": {"this_property": ["HSE06 single point with band energies, 2 runs (10 atoms): 10 s (45 k-points, bands at 4 k-points) and 22 s (144 k-points, bands at 6 k-points) on 16 vCPUs (AMD EPYC).", "HSE06+SOC single point with band energies (10 atoms, 45 k-points, bands at 4 k-points): 56 s on 16 vCPUs (AMD EPYC).", "Together these used 23 vCPU-minutes."]}}